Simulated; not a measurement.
{"formula": "KMnP", "space_group": "P4/nmm", "property": "band gap", "method": {"name": "HSE06, without phonons or spin–orbit coupling", "program": "dft", "known_error": "In our tests on 44 magnetic insulators of 3d metals, HSE06 missed the measured gap, mostly an edge of absorption, by 0.7 eV on average, and was usually too wide."}, "notes": ["Whether the gap is direct is judged in the zone of the magnetic cell, which is twice as large as the crystal's primitive cell and folds its bands.", "The remaining notes are on the crystal's structure and ground state.", "r²SCAN can choose the wrong magnetic order, or give one to a crystal that really has none."], "structure": {"origin_choice": 2, "cell": {"a": 4.215, "c": 7.688}, "sites": [["K", "2c", 0.25, 0.25, 0.3531], ["Mn", "2a", 0.75, 0.25, 0], ["P", "2c", 0.25, 0.25, 0.8256]], "relaxed_in": "r²SCAN", "starting_structure": "a measured one from the Crystallography Open Database"}, "values": {"band_gap_eV": 2.05, "gap_type": "direct", "least_direct_gap_eV": 2.05}, "ground_state": {"method": "r²SCAN", "program": "dft", "energy_above_hull_meV_per_atom": 0, "band_gap_eV": 1.25, "magnetic_order": "antiferromagnetic"}, "run_times": {"this_property": ["HSE06 single point with band energies (12 atoms, 36 k-points, bands at 4 k-points, spin-polarised): 28 s on 16 vCPUs (AMD EPYC)."]}}